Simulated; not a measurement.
{"formula": "ScAs", "space_group": "P6_3/mmc", "property": "Bader charges", "method": {"name": "r²SCAN, with Bader's analysis of the density", "program": "our DFT code", "known_error": "In our tests on over 100 crystals, our DFT code's and VASP's mean charges of an element differed by 0.01 e in the median, and by about 0.3 e at most, in perchlorates, where our DFT code's match a calculation with all the electrons."}, "notes": ["A Bader charge is not an oxidation state: in a salt it's usually smaller, and in an alloy it also counts how the atoms share the space.", "Our own script averages the atoms' charges, and gives any maximum of the density on a bond between two like atoms of a non-metal or metalloid to those atoms.", "Electrons between the atoms, as in an electride, count as an atom's unless the density has a maximum there."], "values": {"mean_charges_e": {"Sc": 1.67, "As": -1.67}, "mean_basin_volumes_Å3": {"Sc": 11.2, "As": 31.1}}, "structure": {"cell": {"a": 3.847, "c": 6.591}, "sites": [["Sc", "2a", 0, 0, 0], ["As", "2c", "1/3", "2/3", 0.25]], "relaxed_in": "r²SCAN", "starting_structure": "a calculated one from the Alexandria database"}, "ground_state": {"method": "r²SCAN", "program": "our DFT code", "energy_above_hull_meV_per_atom": 83, "magnetic_order": "none"}, "notes_on_the_results": {"notes": ["The remaining notes are on the crystal's structure and ground state.", "The crystal lies 83 meV per atom above another structure of this formula, a measured one (COD 1527138) in space group Fm-3m."]}, "run_times": {"this_property": ["Our DFT code, r²SCAN single point with Bader charges (4 atoms, 2,890 k-points): 19 s on 4 vCPUs (Intel Xeon)."]}}